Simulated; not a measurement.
{"formula": "ScZrFeCo", "space_group": "P4mm", "property": "plasma frequency and Fermi velocity", "method": {"name": "r²SCAN", "program": "The DFT code and BoltzTraP2 26.3.1", "known_error": "In our tests on 28 metals, its plasma frequencies missed the measured ones by 13% in the median and were mostly too high, most of all in the magnets Fe and FeSn, at 1.7 and 2.6 times the measured."}, "notes": ["BoltzTraP2 interpolated the bands from 288 irreducible k-points. The sums over the Fermi surface are at 300 K, without spin–orbit coupling. The plasma frequency is Drude's, unscreened. All electrons are taken to have one mean free path λ, which isn't calculated. Correlations that make electrons heavier are left out.", "These are the figures of the magnetic order that is given, and can change much with that order.", "The remaining notes are on the crystal's structure and ground state.", "r²SCAN puts the magnetic metals Cr, Fe and Co too low in energy beside many of their compounds, so one that has been made can seem unstable, most of all where that element is among its competing phases.", "r²SCAN can give a metal moments that are too large, or that the real one lacks, and can choose the wrong order."], "values": {"plasma_frequency_eV": 3.75, "rms_fermi_velocity_1e5_m_per_s": 4.73, "resistivity_times_mean_free_path_1e-16_ohm_m2": 18.0, "lowest_plasma_frequency_eV": 3.07, "highest_plasma_frequency_eV": 4.04, "resistivity_times_mean_free_path_along_best_axis_1e-16_ohm_m2": 15.4, "resistivity_times_mean_free_path_along_worst_axis_1e-16_ohm_m2": 26.9, "spin_polarisation_of_current_percent": 8}, "structure": {"cell": {"a": 3.189, "c": 6.274}, "sites": [["Sc", "1a", 0, 0, 0], ["Zr", "1a", 0, 0, 0.4937], ["Fe", "1b", 0.5, 0.5, 0.2578], ["Co", "1b", 0.5, 0.5, 0.7426]], "relaxed_in": "r²SCAN", "starting_structure": "a calculated one from the Alexandria database"}, "ground_state": {"method": "r²SCAN", "program": "dft", "energy_above_hull_meV_per_atom": 104, "magnetic_order": "ferrimagnetic"}, "notes_on_the_results": {"notes": ["The plasma frequency is 4.04 eV in the ab plane and 3.07 along c, with a root mean square of 3.75.", "The resistivity times λ is 15.4 × 10⁻¹⁶ Ω m² in the ab plane and 26.9 along c, with a harmonic mean of 18.0.", "The mean plasma frequency is 2.76 eV for the spin of the positive moments and 2.53 eV for the spin of the negative moments, which add in squares. In these sums the two spins have 0.12 and 0.27 states per eV and atom, with root-mean-square velocities of 6.28 and 3.85 × 10⁵ m/s. With one relaxation time, the current's spin polarisation is 8%, in favour of the spin of the positive moments."]}, "run_times": {"this_property": ["r²SCAN single point with band energies, 3 runs (4 atoms, 3,456 k-points, spin-polarised): from 21 s (bands at 126 k-points) to 28 s (bands at 320 k-points) on 16 vCPUs (AMD EPYC), summing to 73 s.", "BoltzTraP2, band interpolation and Boltzmann transport, 2 runs (4 atoms, 9 bands): 7 s (288 irreducible k-points) and 8 s (126 irreducible k-points) on 4 vCPUs (Intel Xeon).", "Together these used 20 vCPU-minutes."]}}